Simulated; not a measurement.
{"formula": "CaMgPd", "space_group": "P-62m", "property": "orbital make-up of the electronic states", "method": {"name": "r²SCAN, with Löwdin's projections of the states", "program": "our DFT code", "known_error": "In our tests on 61 crystals, our DFT code and VASP agreed within 0.05 eV on a centre and 1 point on a share nine times in ten, but another choice of orbitals often changes a share by 10 to 60% of itself, and typically moves a centre by 0.1 eV, or by 0.3 for an early metal's d and 0.7 for a metal's p."}, "notes": ["Our DFT code projects the states on free atoms' orbitals, made orthogonal by Löwdin's method, and our own script averages over energy, so counts and shares are approximate.", "A shell's centre is the mean energy of the middle 80% of its filled states, over all its element's atoms, and its marks are the means around their 10% and 90% points. Its count includes its share of the bonds, so a formally empty shell has one too.", "Energies are from the Fermi level, and states are counted down to −12 eV. A shell may have gaps between its marks, so its centre is a mean and needn't be a level. Weight in a distant band can pull a mark far out, and the centre too.", "Densities of states are of both spins, and are converged to about 5%, except beside narrow peaks and in dips. Those at the Fermi level are averaged over about 0.1 eV, so beside a steep edge they take in its tail.", "The empty d shell of Ca is projected on for the shares, and not for the counts.", "The d shell of Ca is wide enough to take in part of the neighbours' states, so its weight at the Fermi level can be too high."], "caution": "Some of these results are doubtful; see the notes after them.", "structure": {"cell": {"a": 7.37, "c": 4.265}, "sites": [["Ca", "3f", 0.4141, 0, 0], ["Mg", "3g", 0.7568, 0, 0.5], ["Pd", "1a", 0, 0, 0], ["Pd", "2d", "1/3", "2/3", 0.5]], "relaxed_in": "r²SCAN", "starting_structure": "a calculated one from the Open Quantum Materials Database"}, "values": {"filled_shells": {"Pd 4d": {"electrons_per_atom": 9.7, "centre_eV": -3.03, "lower_mark_eV": -3.6, "upper_mark_eV": -2.6}}, "states_at_the_fermi_level_per_eV_per_atom": 0.35, "mean_states_per_eV_per_atom_in_ranges_from_the_fermi_level": {"−1.5 to 0 eV": 0.34, "−0.3 to 0 eV": 0.34, "0 to 0.3 eV": 0.39, "0 to 1.5 eV": 0.58}, "shares_at_the_fermi_level_percent": {"Ca 3d": 28, "Pd 4d": 8, "the rest": 64}, "states_at_the_fermi_level_per_eV_per_atom_of_its_element": {"Ca 3d": 0.29, "Pd 4d": 0.081}}, "ground_state": {"method": "r²SCAN", "program": "our DFT code", "energy_above_hull_meV_per_atom": 9, "magnetic_order": "none"}, "notes_on_the_results": {"notes": ["Within 1.5 eV of the Fermi level the density of states, per eV and atom and averaged over about 0.1 eV, is highest (0.79) at +1.00 eV. Within 1.5 eV of the Fermi level it is lowest (0.26) at −1.25 eV.", "The rest of the states lies in shells that aren't named, such as most elements' outer s, or in no orbital, as between the atoms. At the Fermi level it is so large that the named shells are a poor description. Most metals' empty p shells aren't projected on, so their neighbours' counts and shares take in part of that weight.", "The remaining notes are on the crystal's structure and ground state.", "The crystal lies 9 meV per atom above another structure of this formula, one from the Materials Project in space group Pnma."]}, "run_times": {"this_property": ["Our DFT code, r²SCAN single point with density of states, 2 runs (9 atoms, 288 k-points, 1,936-point k-mesh for the density of states): 23 to 28 s each on 16 vCPUs (AMD EPYC).", "Of these, the runs added for the analysis of the shells (methods run: r²SCAN) used 6.1 vCPU-minutes.", "Of these, the runs added for the analysis of the Fermi level (methods run: r²SCAN) used 7.5 vCPU-minutes.", "A calculation may also rest on runs that weren't added for it."]}}